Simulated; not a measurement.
{"formula": "NaCa6TiSi4O16(O2)", "space_group": "P-1", "property": "electric field gradients and quadrupole couplings", "method": {"name": "r²SCAN", "program": "dft", "known_error": "In our tests on 74 crystals, none a known magnet or with a U, 83 quadrupole couplings lay typically 10% from the measured ones, but small ones can be far off, and in four salts with nearly degenerate d orbitals Fe's Mössbauer splittings were mostly 1.6 to 3 times too large."}, "notes": ["The gradients are for atoms at rest. Vzz is the tensor's principal value of largest size. A coupling is the size of eQVzz/h, for the isotope's tabulated quadrupole moment Q (Stone, IAEA, INDC(NDS)-0833, 2021). A site's number counts its element's sites in the structure's order.", "The gradients are those of the magnetic state, whose order, uneven filling of the orbitals or slight distortion can give a site a gradient or an asymmetry that the structure's symmetry forbids. Where it makes a site's atoms differ, the largest is given. An NQR line leaves out the hyperfine field of that order, which would split it.", "The remaining notes are on the crystal's structure and ground state.", "Where the moments lie on non-metals, the gap in r²SCAN can be far narrower than a hybrid functional's.", "r²SCAN can choose the wrong magnetic order, or give one to a crystal that really has none."], "caution": "Some of these results are doubtful; see the notes after them.", "values": {"sites": {"Na": {"Vzz_1e21_V_per_m2": -1.6, "asymmetry": 0.59, "Vzz_axis": "at 19° to its shortest bond (to O)", "isotope": "23Na", "quadrupole_coupling_size_MHz": 4.02, "highest_NQR_line_MHz": 2.13}, "Ca1": {"Vzz_1e21_V_per_m2": 2.87, "asymmetry": 0.76, "isotope": "43Ca", "quadrupole_coupling_size_MHz": 2.83, "highest_NQR_line_MHz": 0.57}, "Ca2": {"Vzz_1e21_V_per_m2": 2.84, "asymmetry": 0.4, "isotope": "43Ca", "quadrupole_coupling_size_MHz": 2.81, "highest_NQR_line_MHz": 0.591}, "Ca3": {"Vzz_1e21_V_per_m2": -2.69, "asymmetry": 0.48, "isotope": "43Ca", "quadrupole_coupling_size_MHz": 2.66, "highest_NQR_line_MHz": 0.555}, "Ti": {"Vzz_1e21_V_per_m2": -9.9, "asymmetry": 0.14, "isotope": "49Ti", "quadrupole_coupling_size_MHz": 59.1, "highest_NQR_line_MHz": 12.6}, "Si1": {"Vzz_1e21_V_per_m2": -3.75, "asymmetry": 0.97}, "Si2": {"Vzz_1e21_V_per_m2": 3.98, "asymmetry": 0.54}, "O1": {"Vzz_1e21_V_per_m2": 4.31, "asymmetry": 0.12, "isotope": "17O", "quadrupole_coupling_size_MHz": 2.67, "highest_NQR_line_MHz": 0.798}, "O2": {"Vzz_1e21_V_per_m2": 3.83, "asymmetry": 0.16, "isotope": "17O", "quadrupole_coupling_size_MHz": 2.37, "highest_NQR_line_MHz": 0.708}, "O3": {"Vzz_1e21_V_per_m2": 5.03, "asymmetry": 0.3, "isotope": "17O", "quadrupole_coupling_size_MHz": 3.12, "highest_NQR_line_MHz": 0.919}, "O4": {"Vzz_1e21_V_per_m2": 7.43, "asymmetry": 0.47, "isotope": "17O", "quadrupole_coupling_size_MHz": 4.6, "highest_NQR_line_MHz": 1.33}, "O5": {"Vzz_1e21_V_per_m2": 5.53, "asymmetry": 0.39, "isotope": "17O", "quadrupole_coupling_size_MHz": 3.42, "highest_NQR_line_MHz": 0.999}, "O6": {"Vzz_1e21_V_per_m2": 0.56, "asymmetry": 0.55, "isotope": "17O", "quadrupole_coupling_size_MHz": 0.345, "highest_NQR_line_MHz": 0.099}, "O7": {"Vzz_1e21_V_per_m2": -24.0, "asymmetry": 0.99, "isotope": "17O", "quadrupole_coupling_size_MHz": 14.8, "highest_NQR_line_MHz": 3.93}, "O8": {"Vzz_1e21_V_per_m2": 3.88, "asymmetry": 0.56, "isotope": "17O", "quadrupole_coupling_size_MHz": 2.4, "highest_NQR_line_MHz": 0.684}, "O9": {"Vzz_1e21_V_per_m2": 3.96, "asymmetry": 0.21, "isotope": "17O", "quadrupole_coupling_size_MHz": 2.45, "highest_NQR_line_MHz": 0.73}}}, "structure": {"cell": {"a": 5.632, "b": 7.508, "c": 9.705, "alpha": 78.24, "beta": 79.47, "gamma": 89.27}, "sites": [["Na", "1a", 0, 0, 0], ["Ca", "2i", 0.1926, 0.9069, 0.3718], ["Ca", "2i", 0.2098, 0.4089, 0.3569], ["Ca", "2i", 0.488, 0.6956, 0.0305], ["Ti", "1c", 0, 0.5, 0], ["Si", "2i", 0.2431, 0.2721, 0.7298], ["Si", "2i", 0.262, 0.8484, 0.7184], ["O", "2i", 0.0791, 0.8254, 0.6118], ["O", "2i", 0.0901, 0.3616, 0.6102], ["O", "2i", 0.1416, 0.3155, 0.888], ["O", "2i", 0.1742, 0.0489, 0.7606], ["O", "2i", 0.2124, 0.7045, 0.872], ["O", "2i", 0.246, 0.4515, 0.11], ["O", "2i", 0.3987, 0.9962, 0.0493], ["O", "2i", 0.4561, 0.1458, 0.3502], ["O", "2i", 0.4673, 0.6919, 0.2998]], "relaxed_in": "r²SCAN", "starting_structure": "a calculated one from the Alexandria database"}, "ground_state": {"method": "r²SCAN", "program": "dft", "energy_above_hull_meV_per_atom": 42, "magnetic_order": "ferromagnetic", "kind_of_order_is_decided_in_this_method": false}, "notes_on_the_results": {"notes": ["Where the asymmetry is near 1, Vzz's sign and axis say little.", "The remaining notes are on the crystal's structure and ground state.", "The magnetic order is undecided, since the lowest states are too close to rank with confidence."]}, "run_times": {"this_property": ["r²SCAN single point with electric field gradients (30 atoms, 120 k-points, spin-polarised): 88 s on 16 vCPUs (Intel Xeon)."]}}